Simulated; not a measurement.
{"material": "amorphous SiO₂/largely crystalline HfO₂ with an oxide layer of 75% Te and 25% Zr", "family": "dipole layers between amorphous silica and largely crystalline hafnia", "design": {"dopant": "Te", "codopant": "Zr", "share": 25}, "added_cations_1e14_per_cm2": {"Te": 5.44, "Zr": 1.81}, "method": "Learned potentials made this structure. NEP89 quenched the two films, and PET-MAD relaxed them, and then, with every mass set to 25 u, melted the middle of the stack at 5000 K, held it at 3200 K for 4.5 ps, cooled it to 1400 K in 9 ps and then to 100 K, and relaxed it. r²SCAN at 500 eV (PAW, Γ point, dipole correction) then relaxed it for up to 12 steps, towards 0.12 eV/Å. Atoms tagged 0 stayed where the potentials put them, and those tagged 2 moved as one body. The undoped stacks' and crystalline oxides' values were calculated beforehand in the DFT code, with the same PAW files. A threshold shift is the vacuum step of a blank, which is the same stack with a layer of HfO₂, less this stack's.", "check_against_measurements": "This method missed its check: for six elements, differences between mean shifts were 0.32 V off, where 0.25 was allowed and predicting no change gives 0.44. That supports a large change's direction, and not its size. The other quantities are unchecked. No measured shift was compared for Te. No measured shift was compared for Zr.", "limits": "There is no silicon channel, gate metal or fixed charge, and the layer was put at the interface by hand. The potentials have no explicit long-range electrostatics. PET-MAD's energies favour large dipoles more than r²SCAN's do, so it probably exaggerates differences between layers. The slab's free faces can set its gap. The melt's height is fixed by an assumed volume for each oxide, which the added thickness mostly repeats.", "note": "This is one small glass. Its step scatters from glass to glass by 0.6 to 1.2 V, depending on the layer, so only the mean of many is a prediction. A state's shares are as the DFT code divides it among the atoms, and another division would give other shares.", "zero_of_the_shifts": "The blank only adds HfO₂ to HfO₂, which should shift nothing, yet its vacuum step lies 0.26 ± 0.05 V from that of the stack with no layer, for an unknown cause. So the zero of these shifts is unsure by about that much, and those from the blank were mostly more negative than the measured ones.", "threshold_shift_of_all_cells_V": {"mean": -0.697, "standard_error": 0.067, "cells": 126, "mean_from_the_stack_with_no_layer": -0.439}, "r2SCAN": {"vacuum_step_hafnia_less_silica_eV": -1.284, "slab_gap_eV": 3.566, "highest_filled_state_shares": {"Si": 0.0, "O": 0.77, "Hf": 0.03, "Te": 0.2, "Zr": 0.01}, "lowest_empty_state_shares": {"Si": 0.01, "O": 0.43, "Hf": 0.01, "Te": 0.47, "Zr": 0.07}, "threshold_shift_V": 0.322, "largest_force_left_eV_per_angstrom": 0.089, "dopants": {"Te": {"effective_coordination_number": 3.24, "oxygen_bond_angstrom": 1.921, "share_of_its_oxygens_on_Si": 0.16, "share_of_its_oxygens_on_Hf": 0.47}, "Zr": {"effective_coordination_number": 5.35, "oxygen_bond_angstrom": 2.099, "share_of_its_oxygens_on_Si": 0.33, "share_of_its_oxygens_on_Hf": 0.33}}, "Si_O_Si_bridges": 44, "oxygens_on_one_Si": 8, "O_O_bonds": 0}, "structure_from_the_learned_potentials": {"cell_angstrom": [10.5, 10.5, 30.0], "elements": "Si O Si O O Si Si O Si O O O O Si O Si O O O O Si O Si O O Si Si Si O O O O Si O O Si O O O Si O O O Si O Si O O O O O O O Si Si O O O O O O O Si Si Si O Si O O Si O O Hf Hf Hf Hf Hf O O O Hf Hf O Hf Hf O O O O O O Hf O O O O O O Hf Hf O Hf O O O O O O Hf O O O Hf O Hf O Hf Hf O O O O O Hf O Hf O O O O O Hf Hf O Hf Hf O O O O O O O O O O Te O Te O O O O O Zr O Te O O O Te Te O O O Zr Te O", "tags": "111100101001000000000101111000010101001010100010101100110001111111110011222122222111221121121212111112121112121222121121221212121221122121112122111111111111111111111111", "positions_angstrom": [[7.28, 4.826, 9.184], [3.08, 1.199, 12.37], [0.989, 3.806, 12.507], [8.452, 9.122, 12.276], [0.617, 8.298, 5.846], [5.634, 7.336, 8.527], [5.82, 4.03, 11.844], [6.863, 6.361, 8.976], [8.177, 7.702, 12.982], [8.092, 10.269, 7.922], [0.619, 5.64, 5.982], [4.855, 7.93, 9.766], [3.835, 1.949, 5.356], [0.667, 4.243, 6.812], [4.625, 6.351, 7.701], [8.202, 0.136, 6.328], [4.425, 3.103, 7.597], [7.179, 9.641, 5.516], [0.771, 4.534, 8.41], [8.822, 2.155, 8.556], [4.677, 1.736, 8.436], [6.283, 4.176, 10.282], [8.435, 2.931, 7.19], [2.269, 8.676, 10.005], [6.26, 5.132, 12.952], [3.101, 5.462, 11.514], [2.636, 1.71, 10.868], [1.352, 7.004, 6.442], [7.817, 1.752, 6.205], [5.42, 7.312, 5.354], [9.778, 3.491, 6.49], [10.289, 9.593, 10.438], [3.579, 0.453, 5.999], [8.726, 4.815, 9.87], [2.006, 3.444, 6.379], [3.652, 8.255, 10.772], [9.753, 10.49, 5.847], [1.272, 7.04, 8.075], [3.542, 7.002, 11.795], [5.799, 8.831, 5.921], [1.73, 0.71, 9.991], [2.869, 7.014, 5.893], [1.646, 2.923, 11.298], [7.788, 0.97, 8.971], [6.238, 1.427, 8.76], [0.658, 9.84, 6.344], [0.232, 6.294, 10.39], [2.009, 0.063, 5.789], [9.998, 4.277, 12.039], [0.725, 9.852, 7.953], [7.921, 0.344, 10.424], [6.562, 7.617, 13.332], [3.978, 0.544, 7.577], [3.627, 3.347, 6.202], [5.977, 6.27, 14.067], [9.468, 1.038, 12.266], [5.976, 8.555, 7.514], [4.214, 4.76, 5.603], [7.401, 4.099, 7.713], [3.718, 9.662, 14.403], [8.956, 7.549, 14.368], [3.929, 1.956, 9.896], [9.501, 5.51, 11.096], [1.248, 5.865, 9.208], [9.122, 10.254, 11.35], [9.553, 1.14, 15.06], [1.137, 9.788, 9.545], [8.586, 6.536, 11.919], [4.566, 9.791, 5.438], [4.319, 6.324, 6.098], [7.096, 0.554, 14.474], [2.65, 5.506, 9.938], [6.924, 4.425, 23.114], [9.512, 2.672, 24.212], [4.261, 9.674, 24.205], [2.66, 7.909, 19.179], [9.514, 9.671, 24.21], [8.365, 0.925, 24.638], [5.515, 6.173, 22.629], [2.794, 6.174, 22.825], [1.678, 4.425, 23.116], [5.408, 6.159, 20.469], [6.661, 7.902, 20.935], [10.467, 2.699, 20.465], [9.511, 6.17, 24.212], [5.555, 4.428, 24.589], [6.591, 2.647, 19.032], [9.39, 7.75, 20.408], [0.305, 7.927, 24.578], [5.872, 8.059, 16.962], [6.808, 6.131, 18.893], [1.678, 7.925, 23.109], [0.001, 5.353, 15.361], [8.364, 4.425, 24.64], [1.44, 1.006, 20.849], [0.304, 4.42, 24.586], [4.516, 6.285, 14.778], [4.105, 0.847, 20.597], [7.925, 0.923, 19.308], [8.79, 6.286, 15.963], [6.664, 4.422, 20.94], [6.927, 7.92, 23.11], [7.677, 0.962, 17.196], [2.791, 2.677, 22.829], [8.837, 7.5, 17.446], [4.245, 9.517, 11.566], [9.121, 9.77, 18.948], [0.266, 2.667, 22.63], [5.308, 2.738, 20.556], [8.045, 6.171, 22.818], [4.116, 7.898, 20.62], [5.512, 2.683, 22.629], [6.928, 0.925, 23.111], [2.791, 9.675, 22.817], [5.279, 9.628, 20.515], [5.554, 0.926, 24.577], [7.876, 4.226, 18.927], [7.879, 8.074, 19.069], [8.365, 7.918, 24.638], [9.389, 4.662, 20.255], [8.04, 2.676, 22.824], [3.114, 7.928, 24.636], [1.391, 9.457, 18.992], [4.262, 2.676, 24.215], [3.581, 1.558, 16.828], [1.675, 0.924, 23.111], [9.433, 0.915, 20.804], [3.114, 0.923, 24.636], [3.252, 7.845, 16.959], [0.263, 9.676, 22.625], [5.555, 7.925, 24.581], [0.02, 9.632, 20.428], [0.172, 6.187, 20.575], [3.114, 4.428, 24.646], [4.263, 6.175, 24.214], [2.698, 4.508, 19.222], [5.514, 9.67, 22.622], [4.092, 6.126, 18.744], [9.122, 2.558, 18.965], [4.134, 4.547, 20.717], [0.27, 6.17, 22.632], [3.818, 2.756, 19.136], [0.305, 0.92, 24.584], [8.037, 9.672, 22.828], [5.365, 4.118, 16.807], [1.45, 6.209, 18.999], [10.258, 3.505, 15.572], [8.639, 4.592, 17.146], [4.52, 0.119, 13.074], [6.624, 0.935, 20.99], [0.881, 3.101, 13.966], [6.485, 2.659, 12.419], [4.064, 9.529, 18.695], [6.833, 6.015, 15.457], [4.955, 6.159, 16.776], [6.631, 9.702, 19.056], [3.848, 3.215, 16.04], [1.357, 2.781, 18.969], [1.397, 4.423, 20.963], [8.673, 3.559, 14.505], [8.344, 10.421, 15.825], [4.449, 9.325, 16.774], [1.42, 7.906, 20.997], [1.911, 5.138, 12.552], [4.209, 4.292, 11.749], [8.144, 1.965, 13.427], [2.659, 1.174, 19.192], [2.781, 4.428, 17.059]]}, "structure_after_r2SCAN": {"cell_angstrom": [10.5, 10.5, 30.0], "elements": "Si O Si O O Si Si O Si O O O O Si O Si O O O O Si O Si O O Si Si Si O O O O Si O O Si O O O Si O O O Si O Si O O O O O O O Si Si O O O O O O O Si Si Si O Si O O Si O O Hf Hf Hf Hf Hf O O O Hf Hf O Hf Hf O O O O O O Hf O O O O O O Hf Hf O Hf O O O O O O Hf O O O Hf O Hf O Hf Hf O O O O O Hf O Hf O O O O O Hf Hf O Hf Hf O O O O O O O O O O Te O Te O O O O O Zr O Te O O O Te Te O O O Zr Te O", "tags": "111100101001000000000101111000010101001010100010101100110001111111110011222122222111221121121212111112121112121222121121221212121221122121112122111111111111111111111111", "positions_angstrom": [[7.311, 4.838, 9.172], [3.167, 1.291, 12.361], [1.021, 3.871, 12.477], [8.638, 9.348, 12.342], [0.617, 8.298, 5.846], [5.634, 7.336, 8.527], [5.883, 4.124, 11.812], [6.863, 6.361, 8.976], [8.35, 7.867, 12.869], [8.092, 10.269, 7.922], [0.619, 5.64, 5.982], [4.868, 7.94, 9.762], [3.835, 1.949, 5.356], [0.667, 4.243, 6.812], [4.625, 6.351, 7.701], [8.202, 0.136, 6.328], [4.425, 3.103, 7.597], [7.179, 9.641, 5.516], [0.771, 4.534, 8.41], [8.822, 2.155, 8.556], [4.677, 1.736, 8.436], [6.324, 4.151, 10.245], [8.435, 2.931, 7.19], [2.283, 8.714, 9.96], [6.422, 5.3, 12.792], [3.141, 5.535, 11.502], [2.667, 1.77, 10.859], [1.352, 7.004, 6.442], [7.817, 1.752, 6.205], [5.42, 7.312, 5.354], [9.778, 3.491, 6.49], [10.326, 9.692, 10.405], [3.579, 0.453, 5.999], [8.761, 4.868, 9.852], [2.006, 3.444, 6.379], [3.658, 8.315, 10.737], [9.753, 10.49, 5.847], [1.272, 7.04, 8.075], [3.53, 7.087, 11.777], [5.799, 8.831, 5.921], [1.783, 0.761, 9.971], [2.869, 7.014, 5.893], [1.675, 2.985, 11.267], [7.788, 0.97, 8.971], [6.238, 1.427, 8.76], [0.658, 9.84, 6.344], [0.319, 6.321, 10.37], [2.009, 0.063, 5.789], [10.033, 4.384, 12.031], [0.725, 9.852, 7.953], [7.913, 0.366, 10.43], [6.738, 7.799, 13.192], [3.978, 0.544, 7.577], [3.627, 3.347, 6.202], [6.167, 6.444, 13.906], [9.555, 1.293, 12.084], [5.976, 8.555, 7.514], [4.214, 4.76, 5.603], [7.401, 4.099, 7.713], [3.962, 9.751, 14.265], [9.179, 7.651, 14.211], [3.968, 1.994, 9.899], [9.556, 5.591, 11.048], [1.302, 5.857, 9.188], [9.211, 10.425, 11.308], [9.621, 1.174, 14.855], [1.174, 9.844, 9.524], [8.688, 6.726, 11.769], [4.566, 9.791, 5.438], [4.319, 6.324, 6.098], [7.136, 0.64, 14.33], [2.71, 5.516, 9.917], [7.066, 4.651, 22.799], [9.654, 2.898, 23.898], [4.404, 9.9, 23.89], [2.799, 8.131, 18.855], [9.656, 9.898, 23.895], [8.507, 1.151, 24.323], [5.657, 6.399, 22.315], [2.936, 6.4, 22.51], [1.82, 4.651, 22.802], [5.495, 6.384, 20.163], [6.796, 8.099, 20.616], [10.579, 2.932, 20.178], [9.653, 6.397, 23.897], [5.698, 4.654, 24.274], [6.686, 2.867, 18.73], [9.514, 7.986, 20.148], [0.447, 8.153, 24.264], [6.116, 8.447, 16.6], [6.831, 6.366, 18.504], [1.82, 8.151, 22.794], [0.192, 5.412, 15.235], [8.506, 4.651, 24.326], [1.585, 1.21, 20.524], [0.447, 4.646, 24.272], [4.718, 6.503, 14.613], [4.209, 1.085, 20.288], [8.043, 1.14, 19.027], [9.021, 6.426, 15.786], [6.795, 4.664, 20.615], [7.069, 8.146, 22.796], [7.798, 1.161, 16.942], [2.933, 2.903, 22.514], [9.069, 7.603, 17.295], [4.239, 9.622, 11.465], [9.237, 9.981, 18.647], [0.409, 2.893, 22.316], [5.402, 2.954, 20.239], [8.188, 6.397, 22.504], [4.239, 8.107, 20.342], [5.654, 2.909, 22.314], [7.07, 1.151, 22.796], [2.933, 9.901, 22.502], [5.39, 9.854, 20.214], [5.696, 1.152, 24.263], [7.968, 4.439, 18.69], [8.012, 8.299, 18.806], [8.507, 8.144, 24.323], [9.509, 4.897, 19.978], [8.182, 2.902, 22.509], [3.257, 8.154, 24.321], [1.499, 9.65, 18.664], [4.404, 2.902, 23.9], [3.726, 1.878, 16.346], [1.818, 1.15, 22.796], [9.573, 1.124, 20.5], [3.256, 1.149, 24.321], [3.517, 8.108, 16.669], [0.406, 9.902, 22.31], [5.697, 8.151, 24.267], [0.159, 9.842, 20.114], [0.302, 6.421, 20.265], [3.256, 4.654, 24.331], [4.405, 6.401, 23.9], [2.79, 4.728, 18.893], [5.656, 9.896, 22.307], [4.17, 6.354, 18.455], [9.213, 2.792, 18.708], [4.255, 4.759, 20.402], [0.412, 6.396, 22.317], [3.915, 2.97, 18.81], [0.447, 1.146, 24.27], [8.18, 9.898, 22.514], [5.32, 4.436, 16.567], [1.556, 6.442, 18.69], [10.331, 3.6, 15.528], [8.777, 4.716, 16.912], [4.677, 0.236, 12.902], [6.738, 1.166, 20.688], [0.934, 3.146, 13.92], [6.494, 2.767, 12.452], [4.196, 9.742, 18.437], [7.048, 6.21, 15.283], [5.219, 6.49, 16.599], [6.754, 9.922, 18.78], [3.852, 3.582, 15.68], [1.453, 2.973, 18.7], [1.523, 4.656, 20.65], [8.76, 3.66, 14.446], [8.401, 10.505, 15.64], [4.637, 9.646, 16.49], [1.561, 8.13, 20.685], [1.96, 5.189, 12.537], [4.281, 4.407, 11.763], [8.23, 2.094, 13.352], [2.767, 1.4, 18.878], [2.676, 4.552, 16.801]]}, "run_times": ["melt and quench of 2 cells with the learned potential PET-MAD, 64 runs (168 atoms): 2,189 to 7,628 s each on 4 vCPUs (AMD EPYC, Intel Xeon).", "r²SCAN relaxation, 128 runs (168 atoms): 124 to 956 s each on 16 vCPUs (AMD EPYC, Intel Xeon).", "HSE06 single point, 3 runs (168 atoms): 392 to 545 s each on 16 vCPUs (AMD EPYC)."]}